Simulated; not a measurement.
{"formula": "Na2ScOsO6", "space_group": "C2/m", "property": "magnetic ground state among collinear orders", "method": {"name": "r²SCAN", "program": "dft", "known_error": "On oxides and halides that come out as metals without a U in our tests, it told rightly whether a magnet has a net moment or is an antiferromagnet in 25 of 44, and gave moments to 32 of 38 that have no magnetic order. Its competing phases and elements may have used any of our builds. Put on one zero, their energies agreed within 0.13 meV per atom in nine of ten, but about one magnetic run in fifty ended in another state."}, "notes": ["The moments are spins alone, and a site's is that within a sphere whose radius is about 0.4 of its atom's shortest bond.", "The values with spin–orbit coupling rest on a further run, with no atom moved and the spins started along c. All the others leave it out.", "Without a U, r²SCAN can turn an insulating oxide or halide with moments into a metal.", "r²SCAN can give a metal moments that are too large, or that the real one lacks, and can choose the wrong order."], "caution": "Some of these results are doubtful; see the notes after them.", "structure": {"cell": {"a": 9.406, "b": 5.525, "c": 5.476, "beta": 125.14}, "sites": [["Na", "4i", 0.2486, 0, 0.7359], ["Sc", "2a", 0, 0, 0], ["Os", "2d", 0, 0.5, 0.5], ["O", "4i", 0.2646, 0, 0.1834], ["O", "8j", 0.0429, 0.2614, 0.3073]], "relaxed_in": "r²SCAN", "starting_structure": "a calculated one from the Open Quantum Materials Database"}, "values": {"magnetic_order": "antiferromagnetic", "kind_of_order_is_decided_in_this_method": true, "net_moment_μB_per_formula_unit": 0.0, "site_moments_μB": {"Os": [0.25, -0.25]}, "with_spin_orbit": {"sizes_of_spin_moments_μB": {"Os": 0.16}}, "without_it_on_the_same_k_points": {"sizes_of_spin_moments_μB": {"Os": 0.23}}, "list_of_orders": [{"order": "the ground state's order (spins opposed in half of the Os–Os pairs at 5.45 Å)", "energy_meV_per_magnetic_atom": -2.2}, {"order": "no moments", "energy_meV_per_magnetic_atom": 0}, {"order": "parallel spins (0.3 μB on Os)", "energy_meV_per_magnetic_atom": 4.6}]}, "ground_state": {"method": "r²SCAN", "program": "dft", "energy_above_hull_meV_per_atom": 1}, "notes_on_the_results": {"notes": ["By their coarse meshes of k-points, the list's energies can be several meV off.", "The crystal's relaxation began in space group I4/m with 10 atoms in the primitive cell, and didn't keep that symmetry.", "Spins are parallel out to 5.45 Å, and opposed in all of the Os–Os pairs at 5.48 Å and in none at 5.53 Å. The spins form alternating (001) layers, 4.5 Å apart.", "This is the lowest state found from six collinear starts. The list's distances and energies, per Os, are from rougher runs with fewer k-points, on the structure to which parallel spins first relaxed. With the two compared states relaxed and with the full k-points, this state lies 7.1 meV per Os below the state without moments.", "The state without moments gains 24 meV per Os by a distortion that changes the crystal's symmetry, to which an opposed order led, and the comparison allows for that."]}}